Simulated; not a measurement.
{"material": "amorphous SiO₂/largely crystalline HfO₂ with an oxide layer of 50% Ga and 50% Zr", "family": "dipole layers between amorphous silica and largely crystalline hafnia", "design": {"dopant": "Zr", "codopant": "Ga", "share": 50}, "added_cations_1e14_per_cm2": {"Ga": 3.63, "Zr": 3.63}, "method": "Learned potentials made this structure. NEP89 quenched the two films, and PET-MAD relaxed them, and then, with every mass set to 25 u, melted the middle of the stack at 5000 K, held it at 3200 K for 4.5 ps, cooled it to 1400 K in 9 ps and then to 100 K, and relaxed it. r²SCAN at 500 eV (PAW, Γ point, dipole correction) then relaxed it for up to 12 steps, towards 0.12 eV/Å. Atoms tagged 0 stayed where the potentials put them, and those tagged 2 moved as one body. The undoped stacks' and crystalline oxides' values were calculated beforehand in the DFT code, with the same PAW files. A threshold shift is the vacuum step of a blank, which is the same stack with a layer of HfO₂, less this stack's.", "check_against_measurements": "This method missed its check: for six elements, differences between mean shifts were 0.32 V off, where 0.25 was allowed and predicting no change gives 0.44. That supports a large change's direction, and not its size. The other quantities are unchecked. No measured shift was compared for Ga. No measured shift was compared for Zr.", "limits": "There is no silicon channel, gate metal or fixed charge, and the layer was put at the interface by hand. The potentials have no explicit long-range electrostatics. PET-MAD's energies favour large dipoles more than r²SCAN's do, so it probably exaggerates differences between layers. The slab's free faces can set its gap. The melt's height is fixed by an assumed volume for each oxide, which the added thickness mostly repeats.", "note": "This is one small glass. Its step scatters from glass to glass by 0.6 to 1.2 V, depending on the layer, so only the mean of many is a prediction. A state's shares are as the DFT code divides it among the atoms, and another division would give other shares.", "zero_of_the_shifts": "The blank only adds HfO₂ to HfO₂, which should shift nothing, yet its vacuum step lies 0.26 ± 0.05 V from that of the stack with no layer, for an unknown cause. So the zero of these shifts is unsure by about that much, and those from the blank were mostly more negative than the measured ones.", "threshold_shift_of_all_cells_V": {"mean": 0.006, "standard_error": 0.062, "cells": 125, "mean_from_the_stack_with_no_layer": 0.278}, "r2SCAN": {"vacuum_step_hafnia_less_silica_eV": -1.716, "slab_gap_eV": 4.337, "highest_filled_state_shares": {"Si": 0.0, "O": 0.93, "Hf": 0.02, "Ga": 0.02, "Zr": 0.03}, "lowest_empty_state_shares": {"Si": 0.0, "O": 0.43, "Hf": 0.42, "Ga": 0.13, "Zr": 0.01}, "threshold_shift_V": 0.236, "largest_force_left_eV_per_angstrom": 0.11, "dopants": {"Ga": {"effective_coordination_number": 3.78, "oxygen_bond_angstrom": 1.85, "share_of_its_oxygens_on_Si": 0.21, "share_of_its_oxygens_on_Hf": 0.57}, "Zr": {"effective_coordination_number": 4.69, "oxygen_bond_angstrom": 2.055, "share_of_its_oxygens_on_Si": 0.17, "share_of_its_oxygens_on_Hf": 0.67}}, "Si_O_Si_bridges": 45, "oxygens_on_one_Si": 6, "O_O_bonds": 0}, "structure_from_the_learned_potentials": {"cell_angstrom": [10.5, 10.5, 29.0], "elements": "Si O Si O O O O O O Si O O Si O O O Si O O O Si O O O Si O O O O O Si O Si Si Si Si Si Si O O O O O Si Si O O O Si O O Si O Si Si O O Si O Si O O O O Si O O O O O Si O O Hf O O O O O O O O Hf Hf O Hf O O Hf O O O O O O O O O Hf Hf Hf Hf Hf Hf Hf O Hf O O O O O Hf Hf Hf Hf O O O Hf O O O Hf O O O Hf O O O O O Hf Hf O O O O Hf O Hf O O O O O Ga Ga O Ga O O Zr Zr O O O Zr O Zr O O O Ga O", "tags": "0010100110000100011111110000010100001110001101101101011001100100011011102112212211121121212121122212121112211112112122112222112222121221121212211111111111111111111111", "positions_angstrom": [[4.132, 8.754, 6.015], [2.688, 8.373, 5.313], [9.403, 2.16, 13.385], [7.721, 10.191, 6.376], [8.913, 7.923, 12.443], [3.812, 10.216, 6.622], [1.936, 1.716, 6.133], [1.911, 1.758, 10.827], [4.912, 8.701, 12.551], [5.612, 3.394, 6.727], [0.353, 2.418, 8.223], [10.269, 0.332, 6.729], [8.254, 7.881, 8.55], [9.378, 3.1, 10.361], [8.756, 3.938, 7.985], [3.432, 5.638, 8.433], [9.342, 2.672, 8.816], [3.836, 0.136, 11.006], [2.687, 7.368, 12.669], [6.68, 2.286, 10.671], [4.222, 7.378, 13.264], [4.187, 2.674, 10.308], [9.224, 3.738, 12.936], [1.528, 6.455, 10.269], [0.407, 1.832, 6.685], [3.043, 1.366, 8.402], [9.001, 9.326, 8.533], [4.945, 4.82, 6.303], [0.233, 7.231, 5.634], [1.081, 8.905, 11.25], [9.237, 6.753, 6.073], [3.32, 7.958, 10.025], [8.638, 3.799, 6.358], [2.546, 6.866, 9.058], [3.883, 5.871, 6.878], [1.753, 7.31, 6.16], [2.151, 7.711, 11.181], [6.622, 2.053, 12.299], [2.465, 2.818, 13.447], [9.83, 2.774, 5.857], [2.514, 5.866, 5.983], [5.71, 3.415, 8.331], [0.208, 1.675, 12.587], [1.51, 2.564, 12.168], [7.04, 8.724, 6.157], [9.74, 1.975, 14.993], [10.444, 9.991, 13.861], [8.46, 1.379, 8.338], [5.612, 3.282, 9.92], [8.035, 1.482, 12.868], [4.424, 7.41, 6.903], [8.401, 6.765, 11.457], [5.634, 8.903, 5.352], [5.981, 5.027, 12.171], [9.899, 4.169, 11.493], [9.16, 6.843, 7.696], [8.917, 5.226, 5.645], [3.263, 1.378, 10.062], [7.922, 7.391, 10.037], [3.354, 1.25, 6.834], [6.888, 8.104, 7.678], [9.525, 5.665, 11.1], [7.098, 3.296, 6.061], [4.581, 2.198, 6.322], [8.854, 0.055, 7.488], [3.551, 10.378, 13.918], [5.605, 0.883, 12.716], [1.863, 7.658, 7.78], [5.741, 4.748, 10.59], [4.81, 5.915, 12.817], [4.429, 10.278, 12.525], [8.114, 7.74, 5.41], [9.1, 1.604, 23.633], [6.499, 8.706, 18.019], [6.83, 5.18, 16.385], [6.291, 1.601, 23.683], [9.1, 5.106, 23.63], [5.21, 5.054, 19.83], [1.361, 3.353, 21.871], [3.856, 8.602, 23.634], [7.256, 2.589, 15.636], [0.025, 5.139, 19.642], [0.126, 10.402, 15.713], [10.395, 10.351, 23.26], [2.715, 1.659, 20.028], [4.061, 3.289, 19.547], [3.851, 1.609, 23.629], [5.62, 3.263, 18.024], [7.728, 1.603, 22.16], [1.744, 9.22, 16.154], [3.892, 6.852, 21.674], [8.006, 8.663, 19.949], [9.106, 8.604, 23.633], [2.698, 8.523, 19.946], [2.71, 5.068, 19.92], [3.848, 5.106, 23.634], [6.29, 5.102, 23.684], [3.886, 3.36, 21.674], [6.692, 5.103, 18.466], [5.145, 6.853, 23.26], [4.007, 6.792, 19.537], [2.479, 5.104, 22.158], [9.443, 3.394, 19.621], [9.412, 6.942, 19.58], [1.452, 8.498, 18.101], [6.611, 3.353, 21.87], [10.398, 6.853, 23.255], [5.3, 6.696, 17.884], [5.246, 8.568, 19.653], [7.992, 1.694, 20.038], [0.008, 1.641, 19.857], [9.137, 3.352, 21.676], [1.425, 5.097, 18.048], [1.387, 1.652, 18.352], [7.728, 5.103, 22.159], [4.038, 10.236, 19.525], [9.14, 10.351, 21.676], [1.041, 5.104, 23.681], [0.074, 3.287, 17.794], [9.183, 10.409, 19.487], [1.04, 1.602, 23.687], [6.297, 8.604, 23.685], [6.614, 10.352, 21.868], [5.14, 3.353, 23.258], [8.014, 5.12, 20.052], [8.065, 3.42, 18.109], [6.616, 6.854, 21.873], [5.148, 10.351, 23.258], [1.364, 10.353, 21.871], [3.89, 10.35, 21.677], [0.071, 6.842, 17.749], [9.14, 6.854, 21.673], [1.593, 4.695, 16.089], [2.483, 8.604, 22.16], [2.477, 1.604, 22.16], [7.495, 0.048, 18.145], [2.716, 3.304, 18.009], [1.367, 6.855, 21.866], [4.872, 9.831, 17.408], [10.391, 3.352, 23.26], [2.52, 10.404, 18.201], [7.732, 8.603, 22.161], [1.047, 8.602, 23.683], [2.617, 6.834, 18.006], [0.0, 8.719, 19.529], [4.325, 7.43, 14.876], [7.269, 5.984, 12.294], [6.748, 1.738, 18.619], [10.311, 8.998, 12.461], [9.475, 8.818, 16.157], [5.665, 3.286, 16.048], [6.799, 7.889, 16.131], [5.188, 1.414, 19.588], [8.904, 3.52, 16.18], [2.742, 3.293, 15.391], [7.954, 6.87, 18.168], [4.323, 1.899, 15.889], [6.171, 3.546, 12.883], [3.48, 0.033, 15.931], [1.786, 1.392, 16.126], [8.675, 7.05, 16.228], [0.991, 4.026, 11.672], [4.418, 4.573, 15.606], [10.371, 0.256, 17.785], [5.342, 6.357, 15.966], [9.35, 5.309, 15.545]]}, "structure_after_r2SCAN": {"cell_angstrom": [10.5, 10.5, 29.0], "elements": "Si O Si O O O O O O Si O O Si O O O Si O O O Si O O O Si O O O O O Si O Si Si Si Si Si Si O O O O O Si Si O O O Si O O Si O Si Si O O Si O Si O O O O Si O O O O O Si O O Hf O O O O O O O O Hf Hf O Hf O O Hf O O O O O O O O O Hf Hf Hf Hf Hf Hf Hf O Hf O O O O O Hf Hf Hf Hf O O O Hf O O O Hf O O O Hf O O O O O Hf Hf O O O O Hf O Hf O O O O O Ga Ga O Ga O O Zr Zr O O O Zr O Zr O O O Ga O", "tags": "0010100110000100011111110000010100001110001101101101011001100100011011102112212211121121212121122212121112211112112122112222112222121221121212211111111111111111111111", "positions_angstrom": [[4.132, 8.754, 6.015], [2.688, 8.373, 5.313], [9.313, 2.115, 13.247], [7.721, 10.191, 6.376], [9.012, 7.793, 12.482], [3.812, 10.216, 6.622], [1.936, 1.716, 6.133], [1.829, 1.812, 10.735], [4.813, 8.825, 12.43], [5.612, 3.394, 6.727], [0.353, 2.418, 8.223], [10.269, 0.332, 6.729], [8.254, 7.881, 8.55], [9.315, 3.033, 10.368], [8.756, 3.938, 7.985], [3.432, 5.638, 8.433], [9.342, 2.672, 8.816], [3.822, 0.239, 10.88], [2.512, 7.513, 12.573], [6.548, 2.387, 10.646], [4.05, 7.537, 13.112], [4.056, 2.843, 10.277], [9.15, 3.738, 12.891], [1.427, 6.528, 10.209], [0.407, 1.832, 6.685], [3.043, 1.366, 8.402], [9.001, 9.326, 8.533], [4.945, 4.82, 6.303], [0.233, 7.231, 5.634], [0.927, 9.036, 11.16], [9.237, 6.753, 6.073], [3.245, 8.014, 10.012], [8.638, 3.799, 6.358], [2.546, 6.866, 9.058], [3.883, 5.871, 6.878], [1.753, 7.31, 6.16], [1.987, 7.826, 11.085], [6.485, 2.169, 12.262], [2.46, 2.954, 13.265], [9.83, 2.774, 5.857], [2.514, 5.866, 5.983], [5.71, 3.415, 8.331], [0.205, 1.758, 12.536], [1.461, 2.666, 12.046], [7.04, 8.724, 6.157], [9.556, 2.069, 14.87], [9.741, 10.28, 13.592], [8.46, 1.379, 8.338], [5.51, 3.396, 9.901], [7.907, 1.55, 12.719], [4.424, 7.41, 6.903], [8.344, 6.771, 11.445], [5.634, 8.903, 5.352], [5.858, 5.161, 12.111], [9.796, 4.17, 11.439], [9.16, 6.843, 7.696], [8.917, 5.226, 5.645], [3.214, 1.489, 10.016], [7.894, 7.483, 10.061], [3.354, 1.25, 6.834], [6.888, 8.104, 7.678], [9.337, 5.609, 10.97], [7.098, 3.296, 6.061], [4.581, 2.198, 6.322], [8.854, 0.055, 7.488], [3.307, 10.487, 13.682], [5.457, 1.02, 12.711], [1.863, 7.658, 7.78], [5.665, 4.881, 10.526], [4.679, 6.074, 12.715], [4.326, 10.397, 12.409], [8.114, 7.74, 5.41], [8.757, 1.832, 23.25], [6.237, 8.876, 17.71], [6.602, 5.447, 15.993], [5.948, 1.829, 23.301], [8.758, 5.334, 23.248], [4.909, 5.246, 19.422], [1.018, 3.58, 21.489], [3.513, 8.83, 23.252], [7.066, 2.785, 15.33], [-0.269, 5.348, 19.332], [-0.137, 10.592, 15.426], [10.052, 10.578, 22.877], [2.386, 1.898, 19.662], [3.789, 3.489, 19.178], [3.508, 1.836, 23.246], [5.444, 3.422, 17.694], [7.385, 1.831, 21.778], [1.488, 9.411, 15.786], [3.549, 7.08, 21.292], [7.679, 8.878, 19.562], [8.764, 8.832, 23.251], [2.367, 8.722, 19.573], [2.403, 5.278, 19.54], [3.505, 5.334, 23.252], [5.947, 5.33, 23.302], [3.543, 3.587, 21.292], [6.445, 5.318, 18.089], [4.802, 7.081, 22.877], [3.721, 6.996, 19.168], [2.136, 5.332, 21.776], [9.157, 3.621, 19.251], [9.132, 7.144, 19.216], [1.147, 8.667, 17.708], [6.268, 3.581, 21.488], [10.055, 7.081, 22.873], [5.068, 6.932, 17.559], [4.938, 8.755, 19.341], [7.656, 1.958, 19.626], [-0.315, 1.84, 19.507], [8.794, 3.58, 21.294], [1.142, 5.325, 17.711], [1.101, 1.868, 18.005], [7.385, 5.331, 21.777], [3.723, 10.403, 19.166], [8.797, 10.579, 21.293], [0.698, 5.331, 23.299], [-0.14, 3.51, 17.472], [8.894, 10.632, 19.108], [0.698, 1.83, 23.305], [5.954, 8.832, 23.303], [6.271, 10.58, 21.485], [4.797, 3.581, 22.875], [7.696, 5.366, 19.698], [7.901, 3.837, 17.69], [6.273, 7.082, 21.491], [4.805, 10.579, 22.876], [1.021, 10.581, 21.489], [3.548, 10.578, 21.294], [-0.152, 6.997, 17.454], [8.798, 7.082, 21.291], [1.326, 4.904, 15.758], [2.14, 8.832, 21.778], [2.134, 1.831, 21.778], [7.211, 0.242, 17.777], [2.495, 3.491, 17.619], [1.024, 7.083, 21.483], [4.599, 10.03, 17.142], [10.048, 3.58, 22.878], [2.216, 10.594, 17.847], [7.389, 8.831, 21.779], [0.704, 8.829, 23.3], [2.381, 7.052, 17.618], [-0.322, 8.954, 19.128], [4.049, 7.635, 14.715], [7.164, 6.085, 12.302], [6.387, 1.848, 18.262], [10.128, 9.161, 12.336], [9.328, 8.969, 15.968], [5.454, 3.428, 15.689], [6.548, 8.161, 15.798], [4.848, 1.598, 19.254], [8.712, 3.768, 15.802], [2.528, 3.491, 15.203], [7.711, 7.076, 17.787], [4.132, 2.052, 15.63], [6.024, 3.677, 12.826], [3.24, 0.223, 15.675], [1.558, 1.578, 15.825], [8.373, 7.275, 15.812], [0.894, 4.11, 11.562], [4.191, 4.745, 15.388], [10.065, 0.518, 17.419], [5.087, 6.522, 15.673], [9.126, 5.562, 15.192]]}, "run_times": ["melt and quench of 2 cells with the learned potential PET-MAD, 64 runs (166 atoms): 2,154 to 4,766 s each on 4 vCPUs (AMD EPYC, Intel Xeon).", "r²SCAN relaxation, 128 runs (166 atoms): 99 to 749 s each on 16 vCPUs (AMD EPYC, Intel Xeon).", "HSE06 single point, 4 runs (166 atoms): 464 to 892 s each on 16 vCPUs (AMD EPYC, Intel Xeon)."]}